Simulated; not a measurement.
{"formula": "MgS", "space_group": "R3m", "property": "Seebeck coefficient against doping and temperature", "of": {"carriers": "holes"}, "method": {"name": "Boltzmann equation at a constant relaxation time, on HSE06's bands with spin–orbit coupling, as our own script fitted them to its levels and r²SCAN's", "program": "The DFT code and BoltzTraP2 26.3.1", "known_error": "In our only tests with gaps over 1 eV in r²SCAN, on three oxides and TiCoSb, whose gaps reach 2.2 eV, it fell short of all 14 measured coefficients, typically by a third. Our checks add no k-points between the lines that a note describes, so a value can occasionally be off by several times what they show, above all where many bands cross near an edge, as in a supercell."}, "notes": ["Each mass is that of one parabolic band with as many holes and the same conductivity or Seebeck coefficient.", "The values without an axis are for grains of all orientations side by side.", "While one sign of carrier conducts, the coefficient depends on how the relaxation time changes with energy, and not on its length. The second set of values has scattering in proportion to the density of states, which in doped crystals missed measurements by more, nearly always falling short, and sometimes had the wrong sign.", "The highest power factor is sought among the dopings of 10¹⁷ to 10²¹ per cm³ that give the coefficient the carriers' own sign, and leave the Fermi level within 0.5 eV of the gap.", "Doping only moves the Fermi level in the static crystal's bands, which is crude at 10²¹ per cm³. Phonon drag and polarons are left out, and whether the crystal can be so doped or so heated isn't calculated.", "The remaining notes are on the crystal's structure and ground state.", "The gap in r²SCAN is typically 20 to 30% too narrow, by our tests."], "values": {"net_doping_per_cm3": [1e+18, 1e+19, 1e+20, 1e+21], "seebeck_coefficient_microvolt_per_K": {"300 K": [614, 417, 236, 110], "600 K": [750, 552, 358, null], "900 K": [820, 622, 425, 238]}, "seebeck_coefficient_with_scattering_by_density_of_states_microvolt_per_K": {"300 K": [514, 318, 141, 55], "600 K": [648, 450, 259, null], "900 K": [727, 528, 333, null]}, "seebeck_coefficient_by_axis_microvolt_per_K": {"a": {"300 K": [null, null, 274, 126], "600 K": [null, null, null, null], "900 K": [null, null, null, null]}, "c": {"300 K": [582, 385, 204, null], "600 K": [709, null, null, null], "900 K": [null, null, null, null]}}, "conductivity_over_relaxation_time_1e18_per_ohm_m_s": {"300 K": [0.015, 0.15, 1.4, 11], "600 K": [null, null, null, null], "900 K": [null, null, null, null]}, "conductivity_over_relaxation_time_by_axis_1e18_per_ohm_m_s": {"a": {"300 K": [null, null, 0.95, 10], "600 K": [null, null, null, null], "900 K": [null, null, null, null]}, "c": {"300 K": [0.026, 0.25, 2.2, 13], "600 K": [0.015, null, null, null], "900 K": [null, null, null, null]}}, "fermi_level_below_the_valence_band_top_eV": {"300 K": [-0.11, -0.05, 0.01, 0.11], "600 K": [-0.3, -0.18, -0.06, 0.08], "900 K": [-0.52, -0.34, -0.16, 0.04]}, "conductivity_mass_in_electron_masses": {"300 K": [1.9, 1.9, 2.0, 2.5], "600 K": [null, null, null, null], "900 K": [null, null, null, null]}, "seebeck_mass_in_electron_masses": {"300 K": [2.5, 2.6, 2.8, 4.0], "600 K": [3.7, 3.7, 3.7, null], "900 K": [4.2, 4.2, 4.2, 4.4]}, "highest_power_factor_over_relaxation_time_1e10_W_per_m_K2_s": {"300 K": null, "600 K": null, "900 K": null}, "doping_at_that_power_factor_per_cm3": {"300 K": null, "600 K": null, "900 K": null}, "seebeck_coefficient_at_that_power_factor_microvolt_per_K": {"300 K": null, "600 K": null, "900 K": null}, "gap_of_these_bands_eV": 4.51}, "structure": {"cell": {"a": 4.015, "c": 39.012}, "sites": [["Mg", "3a", 0, 0, 0], ["Mg", "3a", 0, 0, 0.1662], ["Mg", "3a", 0, 0, 0.4164], ["Mg", "3a", 0, 0, 0.5831], ["S", "3a", 0, 0, 0.1033], ["S", "3a", 0, 0, 0.3536], ["S", "3a", 0, 0, 0.5201], ["S", "3a", 0, 0, 0.937]], "relaxed_in": "r²SCAN", "starting_structure": "a calculated one from the Alexandria database"}, "ground_state": {"method": "r²SCAN", "program": "dft", "energy_above_hull_meV_per_atom": 27, "magnetic_order": "none"}, "notes_on_the_results": {"notes": ["The bands are r²SCAN's, corrected by a fit to HSE06's own levels at 40 k-points. Near the edges the fit misses a point that is left out of it by about 1 meV, on average.", "The bands have a gap of 4.51 eV, against a gap of 4.13 eV in r²SCAN with spin–orbit coupling.", "The sums count the calculated bands' states within 1.2 eV of the band edges, with BoltzTraP2's limit on the Fermi function's argument (fd._FD_XMAX) set to 60. For the second set, our script finds the mean squared velocity at each energy in bins of 0.005 meV, on up to eight randomly shifted k-meshes.", "BoltzTraP2 interpolated the bands from 871 k-points that symmetry leaves distinct, and misses further points near the edges by about 1 meV. The crystal's lattice planes lie up to 13.0 Å apart, so each k-point near a band edge was put on a line of 16 across the zone, at right angles to those planes. As a check, the sums were repeated with lines of half as many, and with a Fourier series that is smoother from one line to the next, each time with other random shifts. That changes the given tables of Seebeck coefficients and conductivities by 5% or less, with a coefficient's size taken as at least 86 μV/K and at most 500. Any that it changes by over 5%, or doesn't give, is null, as is an axis's coefficient wherever its conductivity is. So is any mass or power factor that rests on one, or itself changes by over 10%, or whose best doping isn't settled.", "The remaining notes are on the crystal's structure and ground state.", "The crystal lies 27 meV per atom above another structure of this formula, a measured one (COD 9008672) in space group Fm-3m."]}, "run_times": {"this_property": ["r²SCAN+SOC single point with band energies, 3 runs (8 atoms, 64 k-points): from 7 s (bands at 18 k-points) to 21 s (bands at 70 k-points) on 16 vCPUs (Intel Xeon), summing to 42 s.", "r²SCAN+SOC single point with band energies (8 atoms, 64 k-points, bands at 8 k-points): 29 s on 4 vCPUs (Intel Xeon).", "Gaussian-process model of a hybrid's correction to the bands, 3 runs: 1 to 2 s each on 4 vCPUs (AMD EPYC), summing to 4 s.", "HSE06+SOC single point with band energies, 2 runs (8 atoms, 49 k-points, light settings): 3.6 min (bands at 18 k-points) and 3.7 min (bands at 14 k-points) on 16 vCPUs (Intel Xeon).", "r²SCAN+SOC single point with band energies, 4 runs (8 atoms, 64 k-points): from 29 s (bands at 197 k-points) to 42 s (bands at 196 k-points) on 16 vCPUs (Intel Xeon), summing to 2.2 min.", "BoltzTraP2, band interpolation and Boltzmann transport, 3 runs (8 atoms, 24 bands): from 40 s (443 irreducible k-points) to 58 s (871 irreducible k-points) on 4 vCPUs (AMD EPYC), summing to 2.5 min.", "Together these used 3.0 vCPU-hours."]}}